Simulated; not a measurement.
{"formula": "CsAs2S4", "space_group": "P-1", "property": "relaxed structure and formation energy", "method": {"name": "r²SCAN+rVV10", "program": "dft"}, "notes": ["A learned potential took the relaxation's first steps, and DFT finished it. No distortion of lower symmetry was looked for, except any that an order of spins or orbitals brings, so the crystal may be unstable against one.", "The hull is built from a list of measured and predicted phases of these elements, in the same method. Most of those were relaxed by a learned potential and then loosely by DFT, which in a few left the potential's cell as it was.", "A label such as As1 counts that element's sites, in the structure's order.", "The formation energy is relative to bcc Cs, grey As and orthorhombic S₈.", "Our list of phases has no other structure of this formula, so none was compared.", "The gap in r²SCAN+rVV10 is typically 20 to 30% too narrow, by our tests."], "structure": {"cell": {"a": 6.285, "b": 6.499, "c": 9.458, "alpha": 91.14, "beta": 98.82, "gamma": 103.82}, "sites": [["Cs", "2i", 0.1533, 0.3156, 0.4219], ["As", "2i", 0.1737, 0.355, 0.9419], ["As", "2i", 0.4141, 0.8823, 0.1883], ["S", "2i", 0.0762, 0.8024, 0.2614], ["S", "2i", 0.1634, 0.6926, 0.9162], ["S", "2i", 0.4239, 0.9248, 0.5828], ["S", "2i", 0.4687, 0.415, 0.7773]], "relaxed_in": "r²SCAN+rVV10", "before_relaxation": {"source": "a guess, made by putting other elements into another crystal's structure, and relaxing or resizing it with learned potentials", "space_group": "P-1", "cell": {"a": 6.292, "b": 7.087, "c": 9.652, "alpha": 94.03, "beta": 97.15, "gamma": 103.96}, "sites": [["Cs", "2i", 0.1404, 0.2876, 0.3999], ["As", "2i", 0.1744, 0.3737, 0.9266], ["As", "2i", 0.4163, 0.8559, 0.2009], ["S", "2i", 0.0787, 0.7743, 0.2723], ["S", "2i", 0.175, 0.6835, 0.9231], ["S", "2i", 0.4264, 0.9405, 0.5846], ["S", "2i", 0.4619, 0.4123, 0.7655]]}}, "values": {"formation_energy_eV_per_atom": -0.523, "energy_above_hull_meV_per_atom": 22, "cohesive_energy_eV_per_atom": 3.27, "band_gap_eV": 1.93, "gap_is_direct": false, "least_direct_gap_eV": 2.18, "density_g_per_cm3": 3.69, "volume_Å3_per_atom": 26.43, "magnetic_order": "none", "dimensions_of_bonding": 3, "is_polar": false, "nearest_neighbours_Å": {"S–S": 2.1, "As–S": 2.23, "Cs–S": 3.39}, "neighbours": {"Cs": "10 S (9 at 3.39 to 3.64 and 1 at 4.08 Å) and 1 Cs at 3.82 Å [1 more S at 4.80 Å]", "As1": "4 S at 2.23 to 2.64 Å", "As2": "3 S (1 at 2.24, 1 at 2.28 and 1 at 2.43 Å) [AsS₃ trigonal pyramid]", "S1": "2 As at 2.28 and 2.33 Å (105° apart) and 3 Cs (1 at 3.53, 1 at 3.54 and 1 at 3.64 Å)", "S2": "2 As at 2.23 and 2.64 Å (91° apart) and 1 Cs at 3.49 Å", "S3": "1 S at 2.10 Å, 1 As at 2.43 Å (S–S–As 111°) and 4 Cs (3 at 3.39 to 3.62 and 1 at 4.08 Å)", "S4": "2 As at 2.24 and 2.56 Å (99° apart) and 2 Cs at 3.43 and 3.59 Å"}, "shortest_distances_of_other_pairs_Å": {"Cs–As": 4.31}, "lowest_mixture_of_other_formulas": [{"formula": "Cs2As8S13", "space_group": "Pbcn", "share_of_atoms": 0.548, "formation_energy_eV_per_atom": -0.416, "structure_is_from": "the Materials Project"}, {"formula": "CsAsS3", "space_group": "P2_1", "share_of_atoms": 0.357, "formation_energy_eV_per_atom": -0.67, "structure_is_by_analogy": true}, {"formula": "CsAsS2", "space_group": "P2_1/c", "share_of_atoms": 0.095, "formation_energy_eV_per_atom": -0.822, "structure_is_by_analogy": true}], "energy_above_that_mixture_meV_per_atom": 22}, "notes_on_the_results": {"notes": ["Through its 4 S, As1 shares an edge with 1 As, and corners with 2 As (As–S–As 99 to 105°). Through its 3 S, As2 shares corners with 2 As (As–S–As 99 to 105°). That count leaves out Cs.", "The strongest bonds, judged by their lengths, form a three-dimensional network, which would be layers without the As–S bonds of 2.64 Å or more.", "No moments survive from a start with parallel spins.", "The band gap is indirect, from the zone-boundary point k = (0, 0, 0.5) to the zone-boundary point k = (0.5, −0.5, 0). The least direct gap lies at a point near k = (−0.38, 0.54, 0.06). Here k is in the reciprocal axes of the conventional cell."], "on_the_method": {"known_error": "On compounds with a large volume per atom in our tests, it missed measured formation enthalpies by 0.06 eV per atom and volumes by 1.7% on average. Its competing phases and elements may have used any of our builds. Put on one zero, their energies agreed within 0.13 meV per atom in nine of ten, but about one magnetic run in fifty ended in another state."}}, "run_times": {"relaxation_and_ground_state": ["The learned potential PET-MAD, first guess at the structure, which DFT may not use (14 atoms): 9 s on 4 vCPUs (AMD EPYC).", "r²SCAN+rVV10 single point, 2 runs (14 atoms): 11 s (120 k-points) and 16 s (24 k-points, spin-polarised) on 16 vCPUs.", "r²SCAN+rVV10 relaxation, 2 runs (14 atoms, 24 k-points): 7 s (2 steps) and 22 s (13 steps) on 16 vCPUs (Intel Xeon).", "r²SCAN+rVV10 single point with band energies, 3 runs (14 atoms, 24 k-points): from 16 s (bands at 60 k-points) to 18 s (bands at 132 k-points) on 16 vCPUs (Intel Xeon), summing to 51 s.", "Together these used 29 vCPU-minutes."]}}